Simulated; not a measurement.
{"molecule": "MoCp(OMe)", "what": "The cross section and rate for the ionisation of (cyclopentadienyl)(methoxo)molybdenum by electrons, with its polarisability, in the gas", "formula": "C6H8MoO", "ligands": {"Cp": "cyclopentadienyl", "OMe": "methoxo"}, "about": "Each species is calculated as one molecule in vacuum, in its lowest form found. Molecules are chosen to fill series, and some have never been made.", "series": ["The ions of MCp(OMe), in the gas", "The ions of Mo(OMe)X, in the gas", "The ions of MoCpX, in the gas", "The ions of MoCpₙ(OMe), in the gas", "The ions of MoCp₂₋ₙ(OMe)ₙ, in the gas", "The ions of MoCp(OMe)ₙ, in the gas"], "method": {"structure": "The lowest form found of the neutral, a triplet, from starts that the learned potential OrbMol-v2 proposed. It was relaxed in ωB97X-D3(BJ), in PySCF.", "cross_section": "The binary-encounter-Bethe (BEB) model of Kim and Rudd (Phys. Rev. A 50, 3954), a formula with no fitted constant, on the binding and kinetic energies of Hartree–Fock orbitals from PySCF 2.15.1. Those are in def2-TZVP. The level with the largest share (99%) of the orbital that ωB97X-D3(BJ)'s ion lacks is moved to ωB97M-V's vertical ionisation energy, as is any that lies above that, and the others keep Hartree–Fock's energies, which are often too deep. The rates depend strongly on those levels, so they're rougher than the peak. It's the total over all the ions that a collision gives, but leaves out excitation followed by autoionisation. Orbitals of like energies are listed together. Atoms beyond Ne have that basis uncontracted, and SBKJC core potentials, after Huo and Kim (Chem. Phys. Lett. 319, 576). Ionisation from those cores is left out.", "on_G₀W₀'s_levels": "The same sum, on ωB97X-D3(BJ)'s orbitals in that basis, with their binding energies from PySCF's G₀W₀ (density-fitted, by analytic continuation), and with no level moved. Each estimates a band of the photoelectron spectrum, without spin–orbit coupling, though beyond about 20 eV a real band often breaks up into satellites. Levels that DFT puts deeper than 40 eV only keep DFT's energies, and are marked so. A level's make-up is Löwdin's, in the free atoms' orbitals. Each spin has levels of its own, which only roughly stand for the ion's multiplets.", "dipole_and_polarisability": "ωB97M-V without its VV10 term, in PySCF, with all electrons in x2c-TZVPPall and diffuse functions. The polarisability is the electronic part alone, from the dipole in small static fields."}, "checks_against_measurements": ["On 1 measured peak cross section of a transition metal's compound, BEB on Hartree–Fock's levels is off by 0.30 Å² (2.0%), but that is too few to judge. BEB on G₀W₀'s levels is off by 9.7%.", "The rates, and the cross sections away from the peak, aren't checked.", "On 23 measured first photoelectron bands of transition metals' compounds (mostly closed shells), G₀W₀ is off by a mean of 0.25 eV (2.6%) and at most 0.7 eV, which passes the limit of 5% that was set beforehand. Their deeper levels aren't checked.", "On 16 measured polarisabilities (of hydrides, halides, three metallocenes and OsO4), ωB97M-V is off by a mean of 0.31 Å³ (3.6%), which passes the limit of 6% that was set beforehand, as do its trends. It had no case like this one, so this counts as unchecked."], "vertical_ionisation_energy_eV": {"ωB97M-V": 6.19, "PBE0-D3(BJ)": 6.05, "r²SCAN-D4": 6.03, "B2GP-PLYP-D3(BJ)": 6.14, "CCSD(T)": 6.17}, "Hartree–Fock_orbitals_[binding_eV,kinetic_eV,electrons]": [[7.0, 46.4, 1, "moved to the ionisation energy"], [8.1, 44.0, 1], [8.4, 48.3, 1], [9.1, 50.8, 1], [9.6, 34.0, 4], [11.9, 48.4, 4], [14.1, 29.9, 2], [14.4, 36.3, 4], [15.3, 33.6, 4], [16.4, 34.4, 4], [16.8, 49.5, 2], [19.4, 26.5, 2], [20.3, 35.6, 4], [24.3, 43.9, 2], [26.3, 41.3, 4], [31.8, 39.9, 2], [35.2, 70.9, 2], [47.5, 50.6, 2], [48.8, 48.5, 1], [51.1, 49.4, 3], [79.5, 32.9, 1], [81.9, 32.6, 1], [305.9, 435.9, 12], [558.4, 794.4, 2]], "BEB_cross_section_Å²": {"8 eV": 0.289, "10 eV": 1.04, "12 eV": 2.32, "15 eV": 4.46, "20 eV": 8.57, "30 eV": 14.7, "50 eV": 19.7, "70 eV": 20.8, "100 eV": 20.3, "200 eV": 16.2, "500 eV": 9.6, "1000 eV": 5.84}, "its_peak": {"eV": 74, "Å²": 20.8}, "BEB_rate_coefficient_for_Maxwellian_electrons_m³_per_s": {"kT = 2 eV": {"value": 1.4e-15, "with_the_methods'_highest_and_lowest_ionisation_energies": [1.4e-15, 1.5e-15]}, "kT = 3 eV": {"value": 7.4e-15, "with_the_methods'_highest_and_lowest_ionisation_energies": [7.4e-15, 7.6e-15]}, "kT = 5 eV": {"value": 3.6e-14, "with_the_methods'_highest_and_lowest_ionisation_energies": [3.6e-14, 3.6e-14]}, "kT = 10 eV": {"value": 1.6e-13, "with_the_methods'_highest_and_lowest_ionisation_energies": [1.6e-13, 1.6e-13]}}, "on_G₀W₀'s_levels": {"G₀W₀_levels_[binding_eV,kinetic_eV,electrons,make-up]": [[5.9, 45.9, 1, "83% Mo 4d"], [6.7, 41.4, 1, "61% Mo 4d, 27% Mo 5s"], [6.8, 47.3, 1, "87% Mo 4d"], [7.1, 49.9, 1, "91% Mo 4d"], [9.3, 38.9, 4, "70% C 2p"], [10.8, 48.1, 4, "46% O 2p, 22% C 2p"], [12.8, 31.6, 2, "85% C 2p"], [13.1, 36.9, 4, "77% C 2p"], [14.0, 34.3, 4, "68% C 2p, 26% H 1s"], [15.2, 33.4, 4, "47% C 2p, 24% O 2p"], [15.4, 50.6, 2, "46% O 2p, 30% C 2p"], [17.6, 27.0, 2, "53% C 2p, 29% H 1s"], [18.0, 36.4, 4, "48% C 2p, 26% C 2s"], [21.8, 46.1, 2, "36% C 2s, 30% H 1s"], [22.5, 42.1, 4, "54% C 2s, 28% C 2p"], [26.8, 40.4, 2, "61% C 2s, 23% C 2p"], [29.9, 71.2, 2, "64% O 2s"], [43.1, 50.4, 2, "99% Mo 4p", "DFT's"], [44.6, 49.5, 3, "97% Mo 4p", "DFT's"], [45.8, 49.1, 1, "94% Mo 4p", "DFT's"], [71.4, 33.1, 2, "96% Mo 4s", "DFT's"], [279.9, 435.5, 12, "99% C 1s", "DFT's"], [522.6, 793.8, 2, "100% O 1s", "DFT's"]], "BEB_cross_section_Å²": {"8 eV": 0.808, "10 eV": 2.08, "12 eV": 3.74, "15 eV": 6.55, "20 eV": 11.6, "30 eV": 18.4, "50 eV": 23.7, "70 eV": 24.6, "100 eV": 23.7, "200 eV": 18.7, "500 eV": 10.9, "1000 eV": 6.62}, "its_peak": {"eV": 70, "Å²": 24.6}, "BEB_rate_coefficient_for_Maxwellian_electrons_m³_per_s": {"kT = 2 eV": 2.5e-15, "kT = 3 eV": 1.2e-14, "kT = 5 eV": 5.1e-14, "kT = 10 eV": 2e-13}, "agreement": "Its first level, at 5.92 eV, is 4% below ωB97M-V's vertical ionisation energy. Its peak is 18% above that on Hartree–Fock's levels, and its rate at kT = 3 eV is 59% above theirs."}, "in_ωB97M-V": {"dipole_moment_D": 0.34, "mean_polarisability_Å³": 16.6}, "atoms_in_ωB97X-D3(BJ)_Å": "Mo 0.000 0.000 0.000; C 1.091 -1.827 -0.458; C 1.395 -0.916 -1.531; C 0.192 -0.637 -2.229; C -0.870 -1.343 -1.612; C -0.332 -2.094 -0.510; H 1.815 -2.301 0.203; H 2.377 -0.510 -1.771; H 0.089 0.064 -3.058; H -1.915 -1.314 -1.920; H -0.880 -2.805 0.108; C -0.426 2.001 2.528; O -0.268 1.238 1.367; H 0.529 2.072 3.077; H -1.178 1.543 3.193; H -0.760 3.021 2.273", "run_times": ["ωB97X-D3(BJ) relaxations of a neutral species, with its vibrations, and its single points in four functionals and with spin–orbit coupling, and its ions at that structure, its Hartree–Fock orbitals and its dipole in small fields, in PySCF (16 atoms): 2,303 s on 8 vCPUs (AMD EPYC).", "ωB97X-D3(BJ) single points of a neutral and its cation, with the neutral's Hartree–Fock orbitals and G0W0 levels, in PySCF (16 atoms): 269 s on 8 vCPUs (AMD EPYC)."]}